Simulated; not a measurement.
{"formula": "Ba4AlIr2O10", "space_group": "Cmc2_1", "property": "Bader charges", "method": {"name": "r²SCAN, with Bader's analysis of the density", "program": "our DFT code", "known_error": "In our tests on over 100 crystals, our DFT code's and VASP's mean charges of an element differed by 0.01 e in the median, and by about 0.3 e at most, in perchlorates, where our DFT code's match a calculation with all the electrons."}, "notes": ["Sites are numbered by element in the order of the structure's list, and are given only where an element's atoms differ by 0.05 e or more.", "A Bader charge is not an oxidation state: in a salt it's usually smaller, and in an alloy it also counts how the atoms share the space.", "Our own script averages the atoms' charges, and gives any maximum of the density on a bond between two like atoms of a non-metal or metalloid to those atoms.", "The values leave out spin–orbit coupling.", "The remaining notes are on the crystal's structure and ground state.", "The ground state's band edges weren't searched for again with spin–orbit coupling, so its gap with that may be too wide. The ground state's two gaps alone don't show whether spin–orbit coupling has inverted the bands.", "r²SCAN can choose the wrong magnetic order, or give one to a crystal that really has none."], "caution": "The crystal's structure or ground state is in some doubt; see the notes after the results.", "values": {"mean_charges_e": {"Ba": 1.6, "Al": 2.57, "Ir": 1.74, "O": -1.25}, "charges_of_unlike_sites_e": {"Ir1": 1.84, "Ir2": 1.65, "O1": -1.16, "O2": -1.23, "O3": -1.15, "O4": -1.57, "O5": -1.3, "O6": -1.08, "O7": -1.3}, "mean_basin_volumes_Å3": {"Ba": 22.6, "Al": 3.4, "Ir": 11.3, "O": 13.2}}, "structure": {"cell": {"a": 5.701, "b": 13.423, "c": 12.948}, "sites": [["Ba", "4a", 0, 0.0051, 0], ["Ba", "4a", 0, 0.2113, 0.2406], ["Ba", "4a", 0, 0.29, 0.522], ["Ba", "4a", 0, 0.4886, 0.7662], ["Al", "4a", 0, 0.3871, 0.0378], ["Ir", "4a", 0, 0.1313, 0.7335], ["Ir", "4a", 0, 0.246, 0.8858], ["O", "4a", 0, 0.0138, 0.2255], ["O", "4a", 0, 0.2081, 0.0322], ["O", "4a", 0, 0.2879, 0.733], ["O", "4a", 0, 0.4812, 0.5433], ["O", "8b", 0.2179, 0.3546, 0.9253], ["O", "8b", 0.2303, 0.1348, 0.8498], ["O", "8b", 0.2468, 0.3631, 0.1309]], "relaxed_in": "r²SCAN", "starting_structure": "a calculated one from the Materials Project"}, "ground_state": {"method": "r²SCAN", "program": "our DFT code", "energy_above_hull_meV_per_atom": 20, "magnetic_order": "antiferromagnetic"}, "notes_on_the_results": {"notes": ["The remaining notes are on the crystal's structure and ground state.", "In r²SCAN, a gap as narrow as this crystal's is often half the real one, or less."]}, "run_times": {"this_property": ["Our DFT code, r²SCAN single point with Bader charges (68 atoms, 96 k-points, spin-polarised): 11 min on 16 vCPUs (Intel Xeon)."]}}